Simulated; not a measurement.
{"formula": "LuN", "space_group": "Fm-3m", "property": "Seebeck coefficient against doping and temperature", "of": {"carriers": "holes"}, "method": {"name": "Boltzmann equation at a constant relaxation time, on HSE06's bands with spin–orbit coupling", "program": "The DFT code and BoltzTraP2 26.3.1", "known_error": "In our tests on 16 doped crystals with gaps under 1 eV in r²SCAN, it missed 66 measured coefficients by 20 μV/K in the median, and nine in ten by under 70. Our tests had bands that were fitted to HSE06's levels at fewer k-points."}, "notes": ["Each mass is that of one parabolic band with as many holes and the same conductivity or Seebeck coefficient. Those are of the holes alone, and count the undoped crystal's own among them.", "While one sign of carrier conducts, the coefficient depends on how the relaxation time changes with energy, and not on its length. The second set of values has scattering in proportion to the density of states, which in doped crystals missed measurements by more, nearly always falling short, and sometimes had the wrong sign.", "Doping only moves the Fermi level in the static crystal's bands, which is crude at 10²¹ per cm³. Phonon drag and polarons are left out, and whether the crystal can be so doped or so heated isn't calculated."], "caution": "Some of these results are doubtful; see the notes after them.", "structure": {"cell": {"a": 4.737}, "sites": [["Lu", "4a", 0, 0, 0], ["N", "4b", 0.5, 0.5, 0.5]], "relaxed_in": "r²SCAN", "starting_structure": "a measured one from the Crystallography Open Database"}, "values": {"net_doping_per_cm3": [1e+18, 1e+19, 1e+20, 1e+21], "seebeck_coefficient_microvolt_per_K": {"300 K": [448, 255, 104, 35], "600 K": [558, 364, 188, 70], "900 K": [264, 427, 247, 105]}, "seebeck_coefficient_with_scattering_by_density_of_states_microvolt_per_K": {"300 K": [393, 202, 54, 17], "600 K": [485, 291, 119, 33], "900 K": [72, 342, 170, 49]}, "conductivity_over_relaxation_time_1e18_per_ohm_m_s": {"300 K": [0.063, 0.62, 5.6, 51], "600 K": [0.057, 0.57, 5.4, 51], "900 K": [0.088, 0.55, 5.3, 50]}, "undoped_seebeck_coefficient_microvolt_per_K": {"600 K": -321, "900 K": -228}, "undoped_seebeck_coefficient_with_scattering_by_density_of_states_microvolt_per_K": {"600 K": -445, "900 K": -341}, "undoped_conductivity_over_relaxation_time_1e18_per_ohm_m_s": {"600 K": 0.0035, "900 K": 0.084}, "undoped_carriers_of_each_sign_per_cm3": {"600 K": 1.8e+16, "900 K": 4.7e+17}, "fermi_level_below_the_valence_band_top_eV": {"300 K": [-0.07, 0.0, 0.1, 0.36], "600 K": [-0.2, -0.08, 0.07, 0.35], "900 K": [-0.34, -0.17, 0.02, 0.34]}, "conductivity_mass_in_electron_masses": {"300 K": [0.45, 0.46, 0.5, 0.55], "600 K": [0.49, 0.5, 0.52, 0.56], "900 K": [0.52, 0.52, 0.53, 0.57]}, "seebeck_mass_in_electron_masses": {"300 K": [0.7, 0.71, 0.81, 1.2], "600 K": [0.83, 0.84, 0.93, 1.2], "900 K": [0.97, 0.97, 1.0, 1.3]}, "highest_power_factor_over_relaxation_time_1e10_W_per_m_K2_s": {"300 K": 7.5, "600 K": 26, "900 K": 55}, "doping_at_that_power_factor_per_cm3": {"300 K": 4e+20, "600 K": 6e+20, "900 K": 1e+21}, "seebeck_coefficient_at_that_power_factor_microvolt_per_K": {"300 K": 58, "600 K": 94, "900 K": 105}, "with_a_coefficient_of_at_least_100_microvolt_per_K": {"highest_power_factor_over_relaxation_time_1e10_W_per_m_K2_s": {"300 K": 6.1, "600 K": 26}, "doping_at_that_power_factor_per_cm3": {"300 K": 1e+20, "600 K": 5e+20}, "seebeck_coefficient_at_that_power_factor_microvolt_per_K": {"300 K": 100, "600 K": 101}}, "gap_of_these_bands_eV": 0.79}, "ground_state": {"method": "r²SCAN", "program": "dft", "energy_above_hull_meV_per_atom": 0, "magnetic_order": "none"}, "notes_on_the_results": {"notes": ["HSE06's levels were calculated at every k-point. A rough fit to them, from r²SCAN's bands, served only to choose the first of those k-points.", "The bands have a gap of 0.79 eV, against a gap of 0.16 eV in r²SCAN with spin–orbit coupling.", "Within 0.3 eV of their top, the valence bands have maxima at Γ (one valley, shared by 2 bands) and at Γ (one valley, 0.13 eV lower).", "The sums count the calculated bands' states within 1.2 eV of the band edges, with BoltzTraP2's limit on the Fermi function's argument (fd._FD_XMAX) set to 60. For the second set, our script finds the mean squared velocity at each energy in bins of 0.005 meV, on up to eight randomly shifted k-meshes.", "BoltzTraP2 interpolated the bands from 165 k-points that symmetry leaves distinct, and misses further points near the edges by about 1 meV. As a check, the sums were repeated with those further points in the interpolation, with other random shifts. That changes the given tables of Seebeck coefficients and conductivities by 1% or less, with a coefficient's size taken as at least 86 μV/K and at most 500.", "The undoped crystal's own electrons and holes change the coefficient by 10 μV/K or more up to 10¹⁸ per cm³ at 900 K, and the second set's often at heavier doping and lower temperature too. Those values hang on the gap, and on giving electrons and holes the same relaxation time.", "The undoped values hang on the gap, and the coefficient above all on the assumption that electrons and holes have the same relaxation time. At 600 K they hold only for a perfect crystal, since a real one's defects can outnumber so few carriers. At 300 K so few carriers cross the gap that they aren't given.", "The highest power factor is sought among the dopings of 10¹⁷ to 10²¹ per cm³ that give the coefficient the carriers' own sign, and leave the Fermi level within 0.5 eV of the gap. At 900 K it is still rising at one of those limits. At 300 and 600 K its coefficient is under 100 μV/K in size, so the carriers' own conduction of heat would leave a poor thermoelectric.", "The remaining notes are on the crystal's structure and ground state.", "In r²SCAN, a gap as narrow as this crystal's is often half the real one, or less."]}, "run_times": {"this_property": ["r²SCAN+SOC single point with band energies, 6 runs (2 atoms, 9×9×9 k-mesh): from 4 s (bands at 4 k-points) to 9 s (bands at 79 k-points) on 4 vCPUs (AMD EPYC), summing to 37 s.", "Gaussian-process model of a hybrid's correction to the bands, 5 runs: 1 to 2 s each on 4 vCPUs (AMD EPYC), summing to 6 s.", "HSE06+SOC single point with band energies, 4 runs (2 atoms, 6×6×6 k-mesh, light settings): from 10 s to 14 s (both of those: bands at 20 k-points) on 16 vCPUs (AMD EPYC), summing to 48 s.", "HSE06+SOC single point with band energies (2 atoms, 6×6×6 k-mesh, bands at 217 k-points, light settings): 2.9 min on 4 vCPUs (Intel Xeon).", "BoltzTraP2, band interpolation and Boltzmann transport, 2 runs (2 atoms, 4 bands): 41 s (165 irreducible k-points) and 42 s (205 irreducible k-points) on 4 vCPUs (Intel Xeon).", "BoltzTraP2, band interpolation and search for valleys (2 atoms, 4 bands, 165 irreducible k-points): 50 s on 4 vCPUs (Intel Xeon).", "Together these used 36 vCPU-minutes."]}}